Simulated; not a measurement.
{"title": "The residual resistivity of TiC (rock salt) with Si on sites of Ti, 12.0 for each 100 of all its sites, which is 24% of its Ti sites", "composition, at.%": {"Ti": 38.0, "C": 50.0, "Si": 12.0}, "the perfect crystal": "TiC (rock salt), Fm-3m (225)", "series": ["The residual resistivity of TiC (rock salt) with Si on sites of Ti", "The residual resistivity of TiC (rock salt) with defects, about 12 for each 100 of all the crystal's sites", "The residual resistivity of carbides with Si on sites of the other element, about 12 for each 100 of all the crystal's sites"], "method": "The Kubo–Greenwood formula, summed by our own script on the levels and velocities of plane-wave PAW DFT in VASP 6.6.1, in r²SCAN, PBEsol and LDA, all on structures that PBEsol relaxed at 520 eV on 2×2×2 k-points. Each method has one self-consistent run on each cell, on 8 other inequivalent k-points, at 400 eV, with a Gaussian smearing of 0.1 eV and the PBE PAW datasets C, Si and Ti_pv. The runs have no spin, and no moments were tried. A periodic cell conducts perfectly by itself, so each one's conductivity, as a mean over directions, was summed with an added scattering rate η of 0.1 to 0.5 eV (a Lorentzian's half width), and fitted to 1/(ρ + aη) + cη. The result is the cells' mean ρ, and the extrapolation is our own. The atoms are at rest, so it leaves out phonons, as well as grain boundaries, surfaces, spin–orbit coupling and localisation beyond the cell.", "structures found by": "Three supercells of different shapes each had 104 Ti and 104 C sites. In each, 25 random Ti atoms were replaced by Si. Each cell was shaken and relaxed on the learned potential PET-MAD, and PBEsol then relaxed its atoms and its cell. The disorder is frozen in, and wasn't annealed. We didn't calculate whether the crystal would hold so much, or would hold it in this form, so a real film may instead have other defects, clusters or a second phase.", "our tests": "We compared about 680 of our results with about 3 defects for each 100 sites, in PBEsol, with the dilute limit by another method and program, which they needn't match exactly. In hosts with ample carriers, about 530 defects with no spin gave a median of 0.99 times that limit, with four fifths between 0.78 and 1.22 times, and all between 0.3 and 2.5. Another 70 weak scatterers, whose limit is under 5 µΩ·cm, gave 0.8 to 2.3 times, and 34 that were run with spin 0.2 to 1.9. In semimetals and other hosts with few carriers, 46 gave 0.1 to 3.3 times. That leaves out the cases that we call unresolved and ten whose guests lay in another place, and no larger amount was compared. The functionals share these errors, so their spread is no bound on them.", "lab check": "This method narrowly passed its lab check on crystals. r²SCAN (or PBEsol, for three with moments) was off by a factor of 1.32 on average, where our limit for passing is 1.35, against the measured residual resistivities of 21 crystals with 2 to 26% of vacancies or solutes. It gave 0.6 to 1.3 times the measured value, but 3.5 times for one nitride whose perfect crystal is unstable. It put in the right order all ten pairs that differ only in amount, and whose measured values differ by over 20%. None had interstitials or exchanged atoms, and none was of NiAl, TiN, Ru, Mo, Rh or Ir.", "doubts": ["Some of these results are doubtful; see the notes after them."], "results": {"r²SCAN": {"the same for the perfect crystal, which should give zero, µΩ·cm": 3.3, "states at the Fermi level, per eV and atom": 0.14, "the perfect crystal's states there": 0.14}}, "the methods' range, as % of their mean": 16, "the resistivity over the number of defects for each 100 of all the sites, µΩ·cm": {"r²SCAN": 3.2}, "each element's rough share of the states at the Fermi level within the atoms' spheres, in r²SCAN, %": {"Ti": 63, "C": 34, "Si": 2}, "the first cell": {"vectors, Å": [[6.369, -8.499, 6.359], [-10.628, -6.385, 0.0], [4.244, -6.373, -10.595]], "atoms, Å": [["C", -2.26, -17.02, -4.35], ["C", -2.13, -8.5, -8.46], ["C", 6.35, -14.82, -2.17], ["C", 8.42, -12.75, -2.19], ["C", -0.03, -17.0, -2.11], ["C", 2.06, -10.55, -6.35], ["C", 4.21, -8.52, -6.37], ["C", -4.25, -12.73, -6.36], ["C", -0.06, -14.88, -4.23], ["C", 2.2, -12.73, -4.14], ["C", 4.31, -10.7, -4.23], ["C", -4.19, -14.97, -4.26], ["C", 2.12, -14.84, -2.05], ["C", 4.21, -12.75, -2.08], ["C", 6.36, -10.7, -2.19], ["C", -2.13, -14.9, -2.18], ["C", -4.24, -8.5, -6.35], ["C", 4.16, -14.8, 0.08], ["C", 6.31, -12.77, -0.09], ["C", -2.14, -17.03, 0.0], ["C", -2.13, -10.63, -6.27], ["C", 0.05, -8.56, -6.36], ["C", 2.11, -6.45, -6.29], ["C", -6.33, -10.63, -6.33], ["C", -2.12, -12.79, -4.25], ["C", -0.07, -10.62, -4.31], ["C", 2.13, -8.42, -4.31], ["C", 4.21, -6.38, -4.23], ["C", -4.17, -10.64, -4.33], ["C", 0.07, -12.75, -2.05], ["C", 2.12, -10.67, -2.12], ["C", 4.25, -8.51, -2.13], ["C", -4.24, -12.76, -2.13], ["C", 0.06, -14.82, 0.02], ["C", 2.1, -12.84, -0.11], ["C", 4.23, -10.68, -0.01], ["C", -4.25, -14.89, 0.0], ["C", -4.19, -6.38, -4.31], ["C", 4.24, -12.82, 2.03], ["C", 6.37, -10.64, 2.16], ["C", -2.11, -14.89, 2.14], ["C", -2.13, -8.48, -4.25], ["C", -0.01, -6.38, -4.26], ["C", 2.13, -4.31, -4.23], ["C", -6.37, -8.51, -4.17], ["C", -2.13, -10.63, -2.2], ["C", -0.01, -8.49, -2.14], ["C", 2.13, -6.37, -2.17], ["C", -6.39, -10.56, -2.04], ["C", -2.07, -12.76, -0.01], ["C", -0.01, -10.68, -0.01], ["C", 2.12, -8.5, 0.0], ["C", 4.25, -6.32, 0.01], ["C", -4.33, -10.62, -0.01], ["C", 0.0, -12.76, 2.12], ["C", 2.12, -10.64, 2.16], ["C", 4.24, -8.51, 2.14], ["C", -4.27, -12.75, 2.12], ["C", -6.38, -6.36, -2.03], ["C", 2.06, -12.67, 4.22], ["C", 4.26, -10.62, 4.24], ["C", -4.26, -14.93, 4.25], ["C", -4.31, -8.48, -2.13], ["C", -2.14, -6.36, -2.19], ["C", 0.0, -4.2, -2.14], ["C", -8.55, -8.51, -2.04], ["C", -2.15, -8.5, -0.01], ["C", 0.0, -6.37, 0.0], ["C", 2.22, -4.18, 0.1], ["C", -6.48, -8.46, -0.11], ["C", -2.14, -10.64, 2.11], ["C", -0.01, -8.51, 2.14], ["C", 2.12, -6.34, 2.15], ["C", -6.47, -10.63, 2.14], ["C", -2.08, -12.76, 4.25], ["C", 0.06, -10.71, 4.24], ["C", 2.12, -8.57, 4.33], ["C", 4.23, -6.32, 4.33], ["C", -0.08, -17.0, -6.35], ["C", -6.39, -4.31, -0.06], ["C", 6.37, -16.93, -4.3], ["C", 8.43, -14.8, -4.22], ["C", -0.07, -19.13, -4.23], ["C", -4.31, -6.36, -0.02], ["C", -2.12, -4.23, -0.02], ["C", 0.07, -2.13, -0.08], ["C", -8.45, -6.43, 0.01], ["C", -4.28, -8.5, 2.11], ["C", -2.13, -6.36, 2.13], ["C", 0.05, -4.26, 2.12], ["C", -4.26, -14.93, -8.55], ["C", 2.12, -14.87, -6.33], ["C", 4.25, -12.77, -6.27], ["C", 6.43, -10.65, -6.39], ["C", -2.14, -14.94, -6.32], ["C", 2.1, -17.02, -4.23], ["C", 4.3, -14.82, -4.2], ["C", 6.32, -12.77, -4.1], ["C", -2.13, -12.75, -8.52], ["C", -0.01, -10.61, -8.43], ["C", 2.12, -8.49, -8.43], ["C", 4.24, -6.37, -8.47], ["C", -4.25, -10.63, -8.4], ["C", -0.01, -12.7, -6.34], ["Si", 6.36, -14.89, -4.21], ["Si", 8.5, -12.76, -4.23], ["Si", -2.16, -17.0, -6.37], ["Si", 4.23, -12.76, -4.2], ["Si", 6.36, -10.62, -4.24], ["Si", 6.36, -12.75, -2.11], ["Si", -0.01, -10.62, -6.36], ["Si", 2.12, -8.51, -6.36], ["Si", -2.14, -14.87, -4.26], ["Si", 2.13, -12.75, -2.12], ["Si", 2.11, -14.89, 0.0], ["Si", 4.26, -12.75, -0.01], ["Si", -4.24, -10.61, -6.36], ["Si", -2.12, -10.64, -4.25], ["Si", 2.11, -6.38, -4.24], ["Si", -0.02, -12.77, -0.01], ["Si", -2.11, -6.38, -4.24], ["Si", -0.01, -12.74, 4.24], ["Si", 2.13, -10.63, 4.24], ["Si", -6.38, -8.5, -2.12], ["Si", -0.02, -2.13, -2.13], ["Si", -6.38, -10.66, 0.0], ["Si", 2.13, -4.29, 2.13], ["Si", -8.5, -8.5, 0.0], ["Si", -6.38, -6.35, -0.01], ["Ti", 6.36, -12.79, -6.27], ["Ti", 2.09, -19.15, -4.21], ["Ti", 4.22, -17.02, -4.23], ["Ti", -0.01, -12.74, -8.48], ["Ti", 2.14, -10.63, -8.49], ["Ti", 4.25, -8.5, -8.5], ["Ti", -0.01, -14.86, -6.35], ["Ti", 2.12, -12.72, -6.33], ["Ti", 4.27, -10.63, -6.36], ["Ti", -0.05, -17.01, -4.24], ["Ti", 2.12, -14.88, -4.21], ["Ti", -0.04, -19.13, -2.11], ["Ti", 2.11, -16.99, -2.1], ["Ti", 4.22, -14.87, -2.09], ["Ti", -4.26, -12.77, -8.48], ["Ti", -2.13, -10.63, -8.45], ["Ti", -0.01, -8.48, -8.51], ["Ti", 2.13, -6.39, -8.44], ["Ti", -4.28, -14.89, -6.42], ["Ti", -2.13, -12.79, -6.36], ["Ti", 4.26, -6.38, -6.35], ["Ti", 0.02, -12.75, -4.21], ["Ti", 2.12, -10.58, -4.24], ["Ti", 4.29, -8.53, -4.24], ["Ti", -2.15, -17.01, -2.14], ["Ti", -0.01, -14.9, -2.12], ["Ti", 4.24, -10.63, -2.11], ["Ti", -0.01, -16.99, 0.03], ["Ti", 6.37, -10.62, 0.0], ["Ti", -2.11, -8.49, -6.34], ["Ti", -0.02, -6.4, -6.38], ["Ti", 2.12, -4.27, -6.36], ["Ti", -4.25, -12.8, -4.24], ["Ti", -0.02, -8.48, -4.24], ["Ti", -4.25, -14.91, -2.11], ["Ti", -2.11, -12.76, -2.13], ["Ti", -0.01, -10.62, -2.15], ["Ti", 2.12, -8.51, -2.14], ["Ti", 4.26, -6.36, -2.12], ["Ti", -2.1, -14.89, 0.0], ["Ti", 2.11, -10.64, 0.01], ["Ti", 4.24, -8.5, 0.01], ["Ti", -2.13, -17.03, 2.16], ["Ti", 0.0, -14.87, 2.16], ["Ti", 2.1, -12.76, 2.04], ["Ti", 4.24, -10.64, 2.11], ["Ti", -6.36, -10.64, -4.22], ["Ti", -4.24, -8.5, -4.24], ["Ti", 0.0, -4.26, -4.27], ["Ti", -4.24, -10.63, -2.15], ["Ti", -2.15, -8.49, -2.12], ["Ti", 0.0, -6.35, -2.12], ["Ti", 2.13, -4.24, -2.09], ["Ti", -4.24, -12.76, 0.0], ["Ti", -2.16, -10.62, -0.02], ["Ti", -0.01, -8.51, -0.01], ["Ti", 2.13, -6.37, 0.0], ["Ti", -4.25, -14.88, 2.13], ["Ti", -2.13, -12.75, 2.12], ["Ti", -0.01, -10.64, 2.11], ["Ti", 2.12, -8.49, 2.15], ["Ti", 4.24, -6.38, 2.16], ["Ti", -2.13, -14.89, 4.25], ["Ti", 4.25, -8.49, 4.26], ["Ti", -4.25, -6.33, -2.15], ["Ti", -2.15, -4.24, -2.16], ["Ti", -4.3, -8.49, -0.02], ["Ti", -2.15, -6.37, -0.02], ["Ti", 0.02, -4.26, -0.01], ["Ti", -4.29, -10.63, 2.12], ["Ti", -2.14, -8.5, 2.12], ["Ti", 0.0, -6.38, 2.14], ["Ti", -4.24, -12.76, 4.24], ["Ti", -2.14, -10.63, 4.24], ["Ti", -0.01, -8.54, 4.26], ["Ti", -4.24, -4.22, 0.01], ["Ti", -2.09, -2.1, 0.0], ["Ti", -0.01, -21.25, -4.23], ["Ti", -6.39, -8.51, 2.09]]}, "notes_on_the_results": {"doubts": ["In r²SCAN the cells differ so much that the value is over 15% unsure.", "In r²SCAN, PBEsol and LDA a higher range of η moves the value by over 20%.", "In r²SCAN the cells have so few levels near the Fermi level that the extrapolation is doubtful.", "The perfect crystal should give zero, but gives 7.7 µΩ·cm in PBEsol and 8.7 µΩ·cm in LDA, as the fit can take low transitions between a crystal's own bands for scattering. This value may be too high by about as much."]}, "run_times": ["relaxations with the learned potential PET-MAD, and not DFT, 4 runs (208 atoms): 20 to 37 s each on 4 vCPUs (Intel Xeon).", "PBEsol relaxation, in VASP, 7 runs (208 atoms): 295 to 4,069 s each on 32 vCPUs (AMD EPYC, Intel Xeon).", "r²SCAN single point with optical matrix elements, in VASP, 6 runs (208 atoms): 1,444 to 2,137 s each on 32 vCPUs (AMD EPYC, Intel Xeon).", "PBEsol single point with optical matrix elements, in VASP, 6 runs (208 atoms): 1,024 to 2,073 s each on 32 vCPUs (AMD EPYC, Intel Xeon).", "LDA single point with optical matrix elements, in VASP, 6 runs (208 atoms): 893 to 1,577 s each on 32 vCPUs (AMD EPYC, Intel Xeon)."]}